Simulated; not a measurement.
{"formula": "C18H28Cl4N4O10S2Zn", "space_group": "P-1", "property": "refractive index and optical absorption", "method": {"name": "r²SCAN+rVV10 by independent particles, moved to HSE06's gap, without excitons, local fields, phonons or spin–orbit coupling", "program": "dft", "known_error": "In our tests on 54 crystals with direct gaps over 1.2 eV, it missed the refractive index measured below the gap by 3% on average, while Abbe numbers were about a quarter too high, and absorption near the edge was often only half the measured."}, "notes": ["Local fields would lower the index and the absorption most for light polarised perpendicular to its chains.", "Coordinates of k are in the reciprocal axes of the conventional cell.", "The remaining notes are on the crystal's structure and ground state.", "The gap in r²SCAN+rVV10 is typically 20 to 30% too narrow, by our tests."], "structure": {"cell": {"a": 7.912, "b": 9.174, "c": 9.801, "alpha": 88.05, "beta": 96.67, "gamma": 108.41}, "sites": [["N", "2i", 0.3102, 0.2811, 0.7056], ["N", "2i", 0.3164, 0.7156, 1.0015], ["H", "2i", 0.1065, 0.7215, 0.1026], ["H", "2i", 0.1219, 0.3961, 0.7188], ["H", "2i", 0.2136, 0.4138, 0.5589], ["H", "2i", 0.1813, 0.517, 0.103], ["H", "2i", 0.3461, 0.5165, 0.7039], ["H", "2i", 0.303, 0.0822, 0.8083], ["H", "2i", 0.2474, 0.4847, 0.943], ["H", "2i", 0.4096, 0.5398, 0.089], ["H", "2i", 0.4353, 0.2835, 0.529], ["H", "2i", 0.4445, 0.2619, 0.0809], ["H", "2i", 0.4949, 0.9073, 0.9177], ["H", "2i", 0.4207, 0.6191, 0.3279], ["H", "2i", 0.499, 0.1759, 0.6687], ["H", "2i", 0.3768, 0.7571, 0.7988], ["Zn", "1a", 0, 0, 0], ["C", "2i", 0.0513, 0.1168, 0.3992], ["C", "2i", 0.0874, 0.8894, 0.5219], ["C", "2i", 0.1404, 0.0073, 0.4255], ["C", "2i", 0.2063, 0.787, 0.0363], ["C", "2i", 0.2426, 0.4094, 0.6704], ["C", "2i", 0.2368, 0.171, 0.7919], ["C", "2i", 0.2872, 0.5553, 0.036], ["C", "2i", 0.4657, 0.2799, 0.6403], ["C", "2i", 0.4432, 0.7836, 0.9033], ["O", "2i", -0.0121, 0.3344, 0.235], ["O", "2i", 0.1039, 0.1646, 0.8518], ["O", "2i", 0.1385, 0.1702, 0.1485], ["O", "2i", 0.2144, 0.9203, 0.9991], ["O", "2i", 0.2967, 0.3578, 0.3249], ["S", "2i", 0.1232, 0.2593, 0.2655], ["Cl", "2i", 0.1939, 0.7515, 0.5321], ["Cl", "2i", 0.3239, 0.0174, 0.3433]], "relaxed_in": "r²SCAN+rVV10", "starting_structure": "a measured one from the Crystallography Open Database"}, "values": {"refractive_index_at_long_wavelengths": 1.7, "electronic_permittivity": 2.9, "refractive_index_at_589_nm": 1.74, "refractive_index_at_589_nm_by_polarisation": {"at 47° from c": 1.55, "at 40° from b": 1.8, "at 26° from a": 1.85}, "birefringence_at_long_wavelengths": 0.259, "birefringence_at_589_nm": 0.291, "abbe_number": 28, "onset_of_direct_absorption_at_1_per_μm_eV": 4.42, "onset_above_band_gap_eV": 0.0, "onset_of_direct_absorption_at_10_per_μm_eV": 4.42, "direct_absorption_at_589_nm_per_μm": 0, "efficiency_of_an_ideal_solar_cell_0.5_μm_thick_by_direct_absorption_percent": 0.0}, "ground_state": {"method": "r²SCAN+rVV10", "program": "dft", "energy_above_hull_meV_per_atom": 275, "magnetic_order": "none"}, "notes_on_the_results": {"notes": ["Every transition is moved up by 0.79 eV, which makes the least direct gap 4.42 eV, as in HSE06. That is also its band gap.", "The transition across r²SCAN+rVV10's least direct gap, at the zone-boundary point k = (−0.5, 0.5, 0.5), is weak: its Kane energy 2|p|²/m is 0.97 eV, as a mean over polarisations. The first transition at that point whose mean Kane energy is 1 eV or more lies 0.45 eV higher. But absorption is strong just above that gap, so the transition across the least direct gap doesn't describe the edge.", "Some polarisation reaches 1 per μm at 4.42 eV, and at 5.82 eV all of them do, a spread of 1.40 eV. The first polarisation lies at 24° from a and the last at 42° from b, 88° apart.", "Up to 11 eV, the mean ε₂, smoothed, has peaks of 2.1 at 5.0 eV, 2.8 at 6.3 eV, 0.75 at 7.7 eV and 2.3 at 10.1 eV.", "The onsets share the error of HSE06's gap. In our tests on crystals other than halides to which it gave 4 to 6 eV, HSE06 missed 14 measured band gaps by 0.4 eV on average, nearly always too narrow, and 28 edges of absorption by as much, either way.", "The remaining notes are on the crystal's structure and ground state.", "Its volume ends 6% smaller than in the measured structure from which it began. The calculation leaves out thermal and zero-point expansion."]}, "run_times": {"this_property": ["HSE06 single point with band energies (67 atoms, 12 k-points, bands at 6 k-points): 34 s on 32 vCPUs (AMD EPYC).", "r²SCAN+rVV10 single point with independent-particle optics, 2 runs (67 atoms, 32 k-points): 46 s (1 k-point for the optics, 101 empty bands) and 14 min (162 empty bands) on 16 vCPUs (AMD EPYC).", "Together these used 4.3 vCPU-hours."]}}